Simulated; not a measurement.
{"formula": "Ca5SeS4", "space_group": "C2/m", "property": "point defect", "of": {"defect": "F on Se's site"}, "method": {"name": "DD-RSH-CAM supercell at one k-point, with the atoms held where r²SCAN left them after a search in PBEsol, and corrected for its size", "program": "VASP 6.6.1, with our DFT code for the band gap and the permittivities, and pydefect 0.10.1 for the correction", "known_error": "Seventeen donors' levels were 0.19 eV from measured ones on average, but the six deeper than 0.1 eV were 0.4 off and the worst 1.7."}, "notes": ["Charges from +1 to −1 were calculated, in a supercell of 50 atoms whose images lie 10.0 Å apart. There, at one mean-value k-point, away from Γ, VASP relaxed eleven defect structures with PBEsol, and then, with r²SCAN, the best at each charge that the defect held. A relaxation stops, often at its first step in the second functional, once it is predicted to gain under 4 meV more in the first or 8 meV in the second, and that gain is counted. One that runs out of steps may have up to 50 meV left. The size correction (after Kumagai and Oba) uses a static permittivity of 10.9 to 11.0 by axis.", "Only the nearest neighbours are listed, so longer bonds may be left out.", "A shallow level's depth isn't the hybrid's own, since the model takes its mass and permittivity from the study in r²SCAN.", "The remaining notes are on the crystal's structure and ground state.", "The gap in r²SCAN is typically 20 to 30% too narrow, by our tests."], "caution": "Some of these results are doubtful; see the notes after them.", "structure": {"cell": {"a": 13.471, "b": 4.06, "c": 9.952, "beta": 119.5}, "sites": [["Ca", "2a", 0, 0, 0], ["Ca", "4i", 0.2022, 0, 0.805], ["Ca", "4i", 0.3968, 0, 0.6038], ["Se", "2c", 0, 0, 0.5], ["S", "4i", 0.2004, 0, 0.298], ["S", "4i", 0.4006, 0, 0.0993]], "relaxed_in": "r²SCAN", "starting_structure": "a calculated one from the Alexandria database"}, "values": {"host_band_gap_eV": 3.99, "stable_charges": [1, 0], "transition_levels": [{"charges": "+1/0", "above_valence_band_eV": 3.95, "below_conduction_band_eV": 0.05, "kind": "shallow donor"}]}, "ground_state": {"method": "r²SCAN", "program": "our DFT code", "energy_above_hull_meV_per_atom": 6, "magnetic_order": "none"}, "notes_on_the_results": {"notes": ["VASP then ran DD-RSH-CAM on two of the defect's structures and on the perfect cell, with the atoms held. Those are the states that were stable in r²SCAN or might become so, and the hybrid hasn't tested any other charge. The valence-band top is the perfect cell's highest level, moved by r²SCAN's step from its k-point to the true top, and the gap of 4.0 eV is DD-RSH-CAM's by our DFT code. DD-RSH-CAM's share of exact exchange falls from 100% at short range to 21% at long range, which is the inverse of the crystal's electronic permittivity, and is half way between at 0.4 Å.", "As the Fermi level rises through the gap, the defect's charge goes from +1 to 0. (+1/0) is shallow: no deeper state of its electron was found, and a hydrogen-like model with a calculated band mass of 0.42 free-electron masses binds it by roughly 0.048 eV. No negative state was found to be stable in the gap.", "Counting from the valence-band top, the study from r²SCAN's energies, in HSE06's gap of 3.2 eV, has (+1/0) shallow, about 0.048 eV from the conduction-band bottom by a hydrogen-like model.", "At a charge of +1, it has 3 Ca at 2.42 Å, where Se had 6 Ca at 2.92 Å (of which 3 Ca are now 3.53 to 3.58 Å away), and lies 0.8 Å off the site.", "In DD-RSH-CAM some of the charge is in a band at a charge of 0, so that state is left out.", "At a charge of −1 the extra electrons spread widely from each of the search's usual starting structures that settled in PBEsol, whose conduction band lies too low. So four distorted starting structures were relaxed again at a k-point where that band lies 0.67 eV higher. None gave a settled structure with those electrons localised in the gap. A DX centre isn't ruled out.", "These further numbers aren't settled. A state at a charge of 0 isn't counted, since some of the charge is in a band. If it is counted, then by DD-RSH-CAM's own states, at +1 and 0, (+1/0) lies 0.13 eV below the conduction-band bottom. The energy of so spread an electron depends on the cell. At its one k-point, the perfect crystal's lowest empty level lies 0.36 eV above the conduction-band bottom, and the electron gains up to 0.36 eV by exchange with itself."]}, "run_times": {"this_property": ["Our DFT code, r²SCAN DFPT permittivity and Born charges with their ground state (10 atoms, 48 k-points, further k-points of its own for the field's response): 15 s on 16 vCPUs (AMD EPYC).", "Our DFT code, RPA@r²SCAN dielectric matrix at one q-point with its ground state (10 atoms, 3 k-points, 988 empty bands, 150 eV screening cutoff): 14 s on 16 vCPUs (AMD EPYC).", "Our DFT code, DD-RSH-CAM single point (10 atoms, 54 k-points): 56 s on 16 vCPUs (AMD EPYC).", "Our DFT code, DD-RSH-CAM's screened stand-in single point with band energies (10 atoms, 54 k-points, bands at 2 k-points): 81 s on 16 vCPUs (AMD EPYC).", "Our DFT code, r²SCAN single point (10 atoms, 48 k-points): 5 s on 4 vCPUs (AMD EPYC).", "Our DFT code, HSE06 single point with band energies (10 atoms, 54 k-points, bands at 2 k-points): 95 s on 16 vCPUs (AMD EPYC).", "Our DFT code, r²SCAN single point with band energies (10 atoms, 108 k-points, bands at 4 k-points): 15 s on 4 vCPUs (AMD EPYC).", "Our DFT code, r²SCAN DFPT Γ-point phonons, permittivity and Born charges with their ground state (10 atoms, 48 k-points, further k-points of its own for the field's response): 38 s on 16 vCPUs (AMD EPYC).", "pydefect, finite-size charge corrections, 10 runs: 2 to 3 s each on 4 vCPUs, summing to 21 s.", "Its runs, timed or not, include those on the perfect crystal, and the semilocal search for the defect's structures."]}}